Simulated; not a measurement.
{"reaction": "BiH2(NHtBu) → BiH + tBuNH2", "what": "Reductive elimination of H–NHtBu from (tert-butylamido)dihydridobismuth, in the gas", "ligands": {"NHtBu": "tert-butylamido"}, "about": "Each species is calculated as one uncharged molecule in vacuum, in its lowest form found, whatever its form in a real solid, liquid or vapour. Molecules are chosen to fill series, and some have never been made.", "series": ["Reductive elimination of H–NHtBu from MH2(NHtBu), in the gas", "Reductive elimination of H–X from BiH2X, in the gas"], "method": {"program": "The DFT code, in Gaussian basis sets, with all electrons and scalar relativity (X2C).", "structures": "Shapes, conformers and spins were searched with the learned potential OrbMol-v2. The lowest few of each spin were then relaxed in PBE0-D3(BJ), which also gave the harmonic vibrations. That used x2c-TZVPPall on C and H, and the energies' basis on other atoms.", "energies": "Single points on those structures, each with a search for lower electronic states, in x2c-TZVPPall (quadruple zeta from K on) with added diffuse functions, and with no counterpoise correction. Open shells are unrestricted, and so is a singlet where that lowers it. Each species has the spin that is lowest in ωB97M-V, which is the main method. ωB97M(2) is a double hybrid.", "CCSD(T)": "On restricted Hartree–Fock orbitals, in x2c-TZVPPall, plus MP2's change on going to x2c-QZVPPall with added diffuse functions. Hf to Hg instead have cc-pwCVTZ-PP and cc-pwCVQZ-PP, with core potentials. The valence is correlated, with any shells just under it, and the rest is frozen. It isn't extrapolated to a complete basis.", "thermal_terms": "An ideal gas at 1 bar, of rigid rotors with PBE0-D3(BJ)'s unscaled harmonic vibrations. The entropy of modes under about 100 cm⁻¹ is damped by Grimme's formula. Only one conformer counts, so entropies and free energies of floppy molecules are rough. All the methods share these terms, and the spin–orbit shift.", "charges_and_bond_orders": "Intrinsic charges and spin populations come from the DFT code's own form of intrinsic atomic orbitals, and bond orders are Wiberg–Mayer indices in similar orbitals.", "spin_orbit_coupling": "Its shift is that of self-consistent two-component PBE0, in a triple-zeta basis with spin–orbit core potentials on heavy atoms. A light degenerate radical has its first-order lowering instead, and a free F, Cl or Br atom has its hydride's shift plus that lowering (an atom's from the DFT code's built-in PBE atom)."}, "check_against_measurements": "This reaction counts as unchecked, as the check had too few cases like it. On 16 measured enthalpies of reductive elimination (of H2, CH4, SiH4 or a halogen, mostly from groups 13 and 14), ωB97M-V is off by a mean of 11 kJ/mol (3.7%), and passes the marks that were set beforehand.", "check_of_the_search": "Of 139 random reactions that were searched again, with 2.5 times the effort and other random starts, 0 of 263 species and 2 of 32 saddles came out over 4 kJ/mol lower. The largest fall in a barrier was 41 kJ/mol (13%). The reaction enthalpies moved by a mean of 0.1 kJ/mol (0.04%). That leaves out 1 whose repeat hadn't ended.", "doubts": ["BiH has a degenerate ground state, whose spin–orbit lowering (about 30 kJ/mol to first order) is treated only roughly, and may be missed in part or wholly. Every method shares that error."], "products_less_reactants": {"enthalpy_at_298_K_kJ_per_mol": {"ωB97M-V": -27.4, "PBE0-D3(BJ)": -22.2, "r²SCAN-D4": -25.6, "ωB97M(2)": -21.6, "CCSD(T)": -22.8}, "agreement": "The 5 values agree on its sign. They span 6 kJ/mol, or 21% of ωB97M-V's.", "its_parts_kJ_per_mol": {"ωB97M-V electronic energy": 9.4, "spin–orbit shift": -45.2, "PBE0-D3(BJ) zero-point energy": 5.9, "heating to 298 K": 2.5}, "PBE0-D3(BJ)_entropy_at_298_K_J_per_mol_K": 138, "ωB97M-V_Gibbs_energy_at_1_bar_kJ_per_mol": {"298 K": -69, "500 K": -97, "700 K": -124}, "D3(BJ)_dispersion's_part_of_PBE0's_value_kJ_per_mol": 13.8}, "barrier": {"path": "One step, in the reactant's spin, in which a hydrogen moves from the centre to the ligand, which leaves. No other mechanism was searched, and one may be faster. No saddle in the product's spin was searched, nor the crossing to it, so the real rate may be higher or lower by powers of ten.", "search": "It's the lowest found in 24 tries with the learned potential OrbMol-v2, refined in PBE0-D3(BJ). Only the potential's own saddle, which lies close by, was followed downhill to both sides.", "check_against_measurements": "This reaction counts as unchecked, as the check had too few cases like it. A check on 9 measured activation energies (of β-hydride elimination from alkyls of B, Al and Ga, and of the decay of SiH4, Si2H6 and GeH4) missed its marks, as only 5 gave a saddle in PBE0. With ωB97M-V added for such saddles, 9 of the same cases give one, and ωB97M-V is off by a mean of 10 kJ/mol (6.3%), and most on Si2H6, whose saddle lies under its products. Its changes between like molecules are 83% off, and too few are clear for a verdict.", "notes": ["The saddle is a singlet, and leads to products of that spin or to their complex. Reaching the triplet product needs a change of spin, and a saddle in that spin may lie lower."], "from_the_separate_reactants_to_the_saddle_without_tunnelling": {"enthalpy_at_298_K_kJ_per_mol": {"ωB97M-V": 146.6, "PBE0-D3(BJ)": 134.3, "r²SCAN-D4": 129.8, "ωB97M(2)": 141.3, "CCSD(T)": 136.9}, "agreement": "The 5 values agree on its sign. They span 17 kJ/mol, or 11% of ωB97M-V's.", "its_parts_kJ_per_mol": {"ωB97M-V electronic energy": 163.0, "spin–orbit shift": -11.2, "PBE0-D3(BJ) zero-point energy": -5.0, "heating to 298 K": -0.2}, "PBE0-D3(BJ)_entropy_at_298_K_J_per_mol_K": 0, "ωB97M-V_Gibbs_energy_at_1_bar_kJ_per_mol": {"298 K": 147, "500 K": 147, "700 K": 148}, "D3(BJ)_dispersion's_part_of_PBE0's_value_kJ_per_mol": 0.1}, "saddle_in_PBE0-D3(BJ)": {"imaginary_wavenumber_cm⁻¹": 1441, "breaking": [{"bond": "Bi–H", "length_Å": 1.875, "order": 0.69}, {"bond": "Bi–N", "length_Å": 2.294, "order": 0.87}], "forming": [{"bond": "N–H", "length_Å": 1.511, "order": 0.27}], "moving_hydrogen's_intrinsic_charge_e": 0.13, "centre's_intrinsic_charge_e": 0.2, "atoms_Å": "Bi 0.000 0.000 0.000; H 1.166 -1.124 0.757; H 1.140 -0.120 -1.484; C 0.892 -3.381 -1.409; C -0.181 -2.571 -2.119; C -0.168 -2.891 -3.611; C -1.550 -2.878 -1.528; N 0.145 -1.141 -1.985; H 1.877 -3.152 -1.819; H 0.702 -4.449 -1.529; H 0.907 -3.157 -0.341; H -0.929 -2.311 -4.140; H 0.806 -2.655 -4.041; H -0.377 -3.949 -3.781; H -2.335 -2.338 -2.062; H -1.774 -3.945 -1.578; H -1.588 -2.579 -0.475; H -0.411 -0.577 -2.620"}}, "rates": {"method": "Transition-state theory for this one path, with no tunnelling or recrossing. It's capped where the step or its reverse would outrun the collisions of hard spheres 5 Å across. No saddle in the product's spin was searched, nor the crossing to it, so the real rate may be higher or lower by powers of ten. It's the forward rate alone, in the high-pressure limit, so a small molecule at a reactor's pressure can be far slower, and a surface far faster. The rates aren't checked against measurements, and an error of 10 kJ/mol changes one 8-fold at 300 °C. The methods share their entropies, whose error can be tenfold too, and isn't in the spread.", "200 °C": {"log10_of_the_rate_per_s": {"ωB97M-V": -3.2, "PBE0-D3(BJ)": -1.9, "r²SCAN-D4": -1.4, "ωB97M(2)": -2.7, "CCSD(T)": -2.2}, "spread_across_methods_in_powers_of_ten": 1.9, "in_ωB97M-V": {"set_by": "the saddle", "ΔH_kJ_per_mol": 146, "log10_of_the_prefactor_of_exp(−ΔH/RT)_per_s": 12.9}}, "300 °C": {"log10_of_the_rate_per_s": {"ωB97M-V": -0.4, "PBE0-D3(BJ)": 0.8, "r²SCAN-D4": 1.2, "ωB97M(2)": 0.1, "CCSD(T)": 0.5}, "spread_across_methods_in_powers_of_ten": 1.5, "in_ωB97M-V": {"set_by": "the saddle", "ΔH_kJ_per_mol": 145, "log10_of_the_prefactor_of_exp(−ΔH/RT)_per_s": 12.9}}, "400 °C": {"log10_of_the_rate_per_s": {"ωB97M-V": 1.7, "PBE0-D3(BJ)": 2.6, "r²SCAN-D4": 3.0, "ωB97M(2)": 2.1, "CCSD(T)": 2.4}, "spread_across_methods_in_powers_of_ten": 1.3, "in_ωB97M-V": {"set_by": "the saddle", "ΔH_kJ_per_mol": 144, "log10_of_the_prefactor_of_exp(−ΔH/RT)_per_s": 12.9}}}, "species": [{"species": "BiH2(NHtBu)", "name": "(tert-butylamido)dihydridobismuth", "formula": "C4H12BiN", "spin": "singlet", "starts_relaxed": {"by the learned potential": 32, "by DFT, until clearly higher": 3}, "in_PBE0-D3(BJ)": {"bonds_to_the_centre": [{"ligand": "H", "count": 1, "distances_Å": {"Bi–H": 1.788}, "bond_order": 0.96, "relaxed_force_constant_N_per_m": 194, "ligand's_intrinsic_charge_e": -0.12}, {"ligand": "H", "count": 1, "distances_Å": {"Bi–H": 1.803}, "bond_order": 0.93, "relaxed_force_constant_N_per_m": 181, "ligand's_intrinsic_charge_e": -0.14}, {"ligand": "NHtBu", "count": 1, "distances_Å": {"Bi–N": 2.14}, "bond_order": 0.89, "relaxed_force_constant_N_per_m": 207, "ligand's_intrinsic_charge_e": -0.32}], "angles_degrees": {"H–Bi–H": [89], "H–Bi–N": [94, 99]}, "centre's_charge_e": {"intrinsic": 0.58, "Bader": 1.06}, "dipole_moment_D": 1.05, "highest_filled_level_eV": -6.43, "orbital_gap_eV": 5.75, "zero_point_energy_kJ_per_mol": 395.1, "entropy_at_298_K_J_per_mol_K": 401, "strongest_harmonic_infrared_bands_[cm⁻¹,km/mol]": [[1246, 108], [1769, 248], [1819, 225], [3037, 58], [3113, 49]], "atoms_Å": "Bi 0.000 0.000 0.000; H 0.782 -1.034 1.232; H 1.122 -0.671 -1.241; C -0.556 -3.499 -0.136; C -1.578 -2.659 -0.887; C -1.216 -2.603 -2.370; C -2.961 -3.289 -0.728; N -1.655 -1.328 -0.275; H 0.454 -3.105 -0.267; H -0.564 -4.525 -0.507; H -0.783 -3.511 0.931; H -1.958 -2.022 -2.923; H -0.239 -2.136 -2.512; H -1.177 -3.604 -2.808; H -3.719 -2.687 -1.236; H -2.985 -4.292 -1.162; H -3.228 -3.354 0.327; H -2.376 -0.791 -0.745"}}, {"species": "BiH", "name": "bismuth monohydride", "formula": "HBi", "spin": "triplet", "⟨S²⟩_in_ωB97M-V": 2.005, "spins_tried": ["singlet", "triplet"], "starts_relaxed": {"by the learned potential": 18, "by DFT, until clearly higher": 2}, "in_PBE0-D3(BJ)": {"bonds_to_the_centre": [{"ligand": "H", "count": 1, "distances_Å": {"Bi–H": 1.792}, "bond_order": 0.99, "relaxed_force_constant_N_per_m": 194, "ligand's_intrinsic_charge_e": -0.09}], "centre's_charge_e": {"intrinsic": 0.09, "Bader": 0.29}, "centre's_intrinsic_spin_population": 2.06, "dipole_moment_D": 0.66, "highest_filled_level_eV": -6.15, "orbital_gap_eV": 3.42, "zero_point_energy_kJ_per_mol": 10.8, "entropy_at_298_K_J_per_mol_K": 214, "strongest_harmonic_infrared_bands_[cm⁻¹,km/mol]": [[1811, 232]], "atoms_Å": "Bi 0.000 0.000 0.000; H -0.210 0.771 1.604"}}, {"species": "tBuNH2", "name": "tert-butylamine", "formula": "C4H11N", "smiles": "CC(C)(C)N", "spin": "singlet"}], "run_times": ["search over shapes, conformers and spins, with the learned potential OrbMol-v2, 3 runs (2 to 18 atoms): 14 to 99 s each on 4 vCPUs (AMD EPYC, Intel Xeon).", "PBE0-D3(BJ) relaxations and vibrations, in the DFT code (18 atoms): 266 s on 8 vCPUs (AMD EPYC).", "single points in four functionals, with PBE0's charges and bond orders, in the DFT code, 2 runs (18 atoms): 142 to 211 s each on 8 vCPUs (AMD EPYC).", "PBE0-D3(BJ) relaxations and vibrations, in the DFT code, 2 runs (2 to 16 atoms): 31 to 52 s each on 4 vCPUs (AMD EPYC).", "single points in four functionals, with PBE0's charges and bond orders, in the DFT code, 2 runs (2 to 16 atoms): 19 to 60 s each on 4 vCPUs (AMD EPYC).", "PBE0 single points without and with spin–orbit coupling, in the DFT code, 2 runs (18 atoms): 14 to 22 s each on 8 vCPUs (AMD EPYC).", "CCSD(T) in a triple-zeta basis, and MP2 in a quadruple-zeta one, in the DFT code, 3 runs (16 to 18 atoms): 29 to 309 s each on 16 vCPUs (AMD EPYC).", "PBE0 single points without and with spin–orbit coupling, in the DFT code, 2 runs (2 to 16 atoms): 5 to 6 s each on 4 vCPUs (AMD EPYC).", "CCSD(T) in a triple-zeta basis, and MP2 in a quadruple-zeta one, in the DFT code (2 atoms): 8 s on 4 vCPUs (AMD EPYC).", "search for the saddle point, with the learned potential OrbMol-v2 (18 atoms): 331 s on 4 vCPUs (AMD EPYC).", "PBE0-D3(BJ) saddle search and vibrations, in the DFT code (18 atoms): 208 s on 8 vCPUs (AMD EPYC)."]}